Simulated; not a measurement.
{"formula": "Sc8IrZn2", "space_group": "C2/m", "property": "orbital make-up of the electronic states", "method": {"name": "r²SCAN, with Löwdin's projections of the states", "program": "our DFT code", "known_error": "In our tests on 61 crystals, our DFT code and VASP agreed within 0.05 eV on a centre and 1 point on a share nine times in ten, but another choice of orbitals often changes a share by 10 to 60% of itself, and typically moves a centre by 0.1 eV, or by 0.3 for an early metal's d and 0.7 for a metal's p."}, "notes": ["Our DFT code projects the states on free atoms' orbitals, made orthogonal by Löwdin's method, and our own script averages over energy, so counts and shares are approximate.", "A shell's centre is the mean energy of the middle 80% of its filled states, over all its element's atoms, and its marks are the means around their 10% and 90% points. Its count includes its share of the bonds, so a formally empty shell has one too.", "In our tests against measurement (in arXiv:1505.05245 and arXiv:2007.11150), r²SCAN put the d states of Zn and Cd 1.6 to 3.2 eV too high.", "Energies are from the Fermi level, and states are counted down to −12 eV, or −17 for Sc 3d and Zn 3d. A shell may have gaps between its marks, so its centre is a mean and needn't be a level. Weight in a distant band can pull a mark far out, and the centre too.", "Densities of states are of both spins, and are converged to about 5%, except beside narrow peaks and in dips. Those at the Fermi level are averaged over about 0.1 eV, so beside a steep edge they take in its tail.", "The rest of the states lies in shells that aren't named, such as most elements' outer s, or in no orbital, as between the atoms. Most metals' empty p shells aren't projected on, so their neighbours' counts and shares take in part of that weight.", "The d shell of Sc is wide enough to take in part of the neighbours' states, so its weight in the filled states and at the Fermi level can be too high.", "These states are calculated without spin–orbit coupling, which would split Ir 5d."], "caution": "The crystal's structure or ground state is in some doubt; see the notes after the results.", "values": {"filled_shells": {"Sc 3d": {"electrons_per_atom": 1.9, "centre_eV": -1.56, "lower_mark_eV": -3.8, "upper_mark_eV": -0.4}, "Ir 5d": {"electrons_per_atom": 8.1, "centre_eV": -3.35, "lower_mark_eV": -3.6, "upper_mark_eV": -2.6}, "Zn 3d": {"electrons_per_atom": 9.9, "centre_eV": -7.42, "lower_mark_eV": -7.5, "upper_mark_eV": -7.4}}, "states_at_the_fermi_level_per_eV_per_atom": 0.61, "mean_states_per_eV_per_atom_in_ranges_from_the_fermi_level": {"−1.5 to 0 eV": 0.77, "−0.3 to 0 eV": 0.52, "0 to 0.3 eV": 1.04, "0 to 1.5 eV": 1.43}, "shares_at_the_fermi_level_percent": {"Sc 3d": 80, "Ir 5d": 2, "Zn 3d": 1, "the rest": 17}, "states_at_the_fermi_level_per_eV_per_atom_of_its_element": {"Sc 3d": 0.67, "Ir 5d": 0.16, "Zn 3d": 0.018}}, "structure": {"cell": {"a": 16.078, "b": 4.808, "c": 6.357, "beta": 110.28}, "sites": [["Sc", "4i", 0.0919, 0, 0.44], ["Sc", "4i", 0.1624, 0, 0.9671], ["Sc", "4i", 0.3044, 0, 0.7002], ["Sc", "4i", 0.4771, 0, 0.215], ["Ir", "2a", 0, 0, 0], ["Zn", "4i", 0.3213, 0, 0.2973]], "relaxed_in": "r²SCAN", "starting_structure": "a calculated one from the Alexandria database"}, "ground_state": {"method": "r²SCAN", "program": "our DFT code", "energy_above_hull_meV_per_atom": 39, "magnetic_order": "ferromagnetic", "kind_of_order_is_decided_in_this_method": false}, "notes_on_the_results": {"notes": ["Within 1.5 eV of the Fermi level the density of states, per eV and atom and averaged over about 0.1 eV, is highest (1.70) at +1.05 eV. Within 1.5 eV of the Fermi level it is lowest (0.44) at −0.40 eV.", "The remaining notes are on the crystal's structure and ground state.", "The magnetic order is undecided, since the lowest states are too close to rank with confidence. DFT often gives a metal weak moments that the real one lacks, so this one's may not be real."]}, "run_times": {"this_property": ["Our DFT code, r²SCAN single point with density of states (11 atoms, 384 k-points, 2,156-point k-mesh for the density of states, spin-polarised): 3.2 min on 16 vCPUs (Intel Xeon)."]}}